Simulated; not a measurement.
{"formula": "Ca4Ti4GeSi3O20", "space_group": "P1", "property": "infrared spectrum", "method": {"name": "r²SCAN, from the harmonic vibrations at Γ and the Born charges", "program": "dft", "known_error": "In our tests of r²SCAN on 200 measured infrared and Raman lines of 41 crystals, half of the frequencies were within 1.6% and nine in ten within 7%, soft ones worst, but no intensity was compared with a measurement."}, "notes": ["By symmetry, the optical modes are 93A, seen in both Raman and infrared spectra.", "Only a few kinds of bond are examined in naming a mode's motion, so it may also stretch others.", "The lines are at their harmonic, transverse frequencies. Stability away from Γ wasn't calculated. Intensities are areas, averaged over directions and for a mole of the formula as it's written. A relative one has the largest as 100. Only the main shares of the kinetic energy are given.", "The remaining notes are on the crystal's structure and ground state.", "The crystal's structure is within 0.1 Å of space group P2.", "In a wide-gap oxide of Ti, V, Nb, Ta, Mo or W, the gap in r²SCAN is typically 0 to 15% below the measured edge of absorption, by our tests."], "caution": "Some of these results are doubtful; see the notes after them.", "structure": {"cell": {"a": 6.599, "b": 7.066, "c": 8.742, "alpha": 90.02, "beta": 89.99, "gamma": 113.81}, "sites": [["Ca", "1a", 0, 0, 0], ["Ca", "1a", -0.0002, 0.5005, 0.6539], ["Ca", "1a", 0.5004, 0.9967, 0.4959], ["Ca", "1a", 0.5003, 0.497, 0.1569], ["Ti", "1a", -0.0013, 0.2523, 0.3237], ["Ti", "1a", 0.0009, 0.7489, 0.3231], ["Ti", "1a", 0.4978, 0.7426, 0.8293], ["Ti", "1a", 0.5023, 0.246, 0.8262], ["Ge", "1a", 0.0004, 0.9999, 0.6447], ["Si", "1a", 0.0001, 0.4996, 0.0062], ["Si", "1a", 0.4997, 0.4988, 0.508], ["Si", "1a", 0.4998, 0.9988, 0.1447], ["O", "1a", -0.0003, 0.4995, 0.3937], ["O", "1a", -0.0003, 0.9994, 0.2588], ["O", "1a", 0.0999, 0.3663, 0.113], ["O", "1a", 0.1097, 0.8569, 0.5345], ["O", "1a", 0.1848, 0.6587, 0.8908], ["O", "1a", 0.1896, 0.1731, 0.7719], ["O", "1a", 0.3129, 0.3405, 0.3923], ["O", "1a", 0.3143, 0.8393, 0.2599], ["O", "1a", 0.3997, 0.1322, 0.0392], ["O", "1a", 0.4007, 0.6324, 0.6149], ["O", "1a", 0.4995, 0.4993, 0.8994], ["O", "1a", 0.4998, 0.9994, 0.7568], ["O", "1a", 0.5988, 0.365, 0.6143], ["O", "1a", 0.6004, 0.8656, 0.0396], ["O", "1a", 0.6849, 0.1588, 0.26], ["O", "1a", 0.6863, 0.6581, 0.3927], ["O", "1a", 0.8111, 0.8263, 0.7714], ["O", "1a", 0.815, 0.3409, 0.8907], ["O", "1a", 0.8907, 0.1426, 0.5347], ["O", "1a", 0.8998, 0.6325, 0.1131]], "relaxed_in": "r²SCAN", "starting_structure": "a calculated one from the Materials Project"}, "values": {"infrared_active_lines": 93, "strongest_line_cm-1": 85, "its_intensity_km_per_mol": 3841, "total_intensity_km_per_mol": 45234, "highest_polar_longitudinal_frequency_cm-1": 1011, "lines": [{"frequency_cm-1": 51, "symmetry": "A", "relative_intensity": 0, "raman_active": true, "kinetic_energy": "Ti 63%, Ca 34%"}, {"frequency_cm-1": 77, "symmetry": "A", "relative_intensity": 0, "raman_active": true, "kinetic_energy": "Ca 77%, O 19%"}, {"frequency_cm-1": 80, "symmetry": "A", "relative_intensity": 27, "raman_active": true, "kinetic_energy": "Ca 59%, O 22%"}, {"frequency_cm-1": 85, "symmetry": "A", "relative_intensity": 100, "raman_active": true, "kinetic_energy": "Ti 37%, Ca 33%, O 25%"}, {"frequency_cm-1": 95, "symmetry": "A", "relative_intensity": 76, "raman_active": true, "kinetic_energy": "Ti 56%, Ca 35%"}, {"frequency_cm-1": 106, "symmetry": "A", "relative_intensity": 3, "raman_active": true, "kinetic_energy": "Ca 48%, Ti 26%, O 25%"}, {"frequency_cm-1": 116, "symmetry": "A", "relative_intensity": 0, "raman_active": true, "kinetic_energy": "Ca 63%, Ti 26%"}, {"frequency_cm-1": 134, "symmetry": "A", "relative_intensity": 0, "raman_active": true, "kinetic_energy": "O 50%, Ge 23%, Ca 17%"}, {"frequency_cm-1": 152, "symmetry": "A", "relative_intensity": 0, "raman_active": true, "kinetic_energy": "O 62%, Ti 20%"}, {"frequency_cm-1": 159, "symmetry": "A", "relative_intensity": 0, "raman_active": true, "kinetic_energy": "O 34%, Ca 29%, Ti 18%"}, {"frequency_cm-1": 163, "symmetry": "A", "relative_intensity": 5, "raman_active": true, "kinetic_energy": "O 47%, Ca 25%, Ge 15%"}, {"frequency_cm-1": 165, "symmetry": "A", "relative_intensity": 0, "raman_active": true, "kinetic_energy": "O 50%, Ti 29%, Ca 16%"}, {"frequency_cm-1": 169, "symmetry": "A", "relative_intensity": 2, "raman_active": true, "kinetic_energy": "O 47%, Ca 31%"}, {"frequency_cm-1": 172, "symmetry": "A", "relative_intensity": 7, "raman_active": true, "kinetic_energy": "O 51%, Ca 24%"}, {"frequency_cm-1": 181, "symmetry": "A", "relative_intensity": 6, "raman_active": true, "kinetic_energy": "O 46%, Si 18%, Ca 16%"}, {"frequency_cm-1": 185, "symmetry": "A", "relative_intensity": 29, "raman_active": true, "kinetic_energy": "O 51%, Ca 20%, Ti 16%"}, {"frequency_cm-1": 193, "symmetry": "A", "relative_intensity": 2, "raman_active": true, "kinetic_energy": "Ca 49%, O 42%"}, {"frequency_cm-1": 204, "symmetry": "A", "relative_intensity": 3, "raman_active": true, "kinetic_energy": "O 59%, Ca 21%, Ge 15%"}, {"frequency_cm-1": 212, "symmetry": "A", "relative_intensity": 0, "raman_active": true, "kinetic_energy": "Ti 50%, O 17%"}, {"frequency_cm-1": 217, "symmetry": "A", "relative_intensity": 34, "raman_active": true, "kinetic_energy": "O 50%, Ca 44%"}, {"frequency_cm-1": 223, "symmetry": "A", "relative_intensity": 4, "raman_active": true, "kinetic_energy": "Ca 52%, O 43%"}, {"frequency_cm-1": 234, "symmetry": "A", "relative_intensity": 3, "raman_active": true, "kinetic_energy": "O 31%, Ca 28%, Ti 27%"}, {"frequency_cm-1": 238, "symmetry": "A", "relative_intensity": 4, "raman_active": true, "kinetic_energy": "O 48%, Ca 29%, Ti 18%"}, {"frequency_cm-1": 243, "symmetry": "A", "relative_intensity": 4, "raman_active": true, "kinetic_energy": "O 59%, Ti 24%"}, {"frequency_cm-1": 246, "symmetry": "A", "relative_intensity": 3, "raman_active": true, "kinetic_energy": "O 75%"}, {"frequency_cm-1": 250, "symmetry": "A", "relative_intensity": 4, "raman_active": true, "kinetic_energy": "O 50%, Ti 27%"}, {"frequency_cm-1": 254, "symmetry": "A", "relative_intensity": 2, "raman_active": true, "kinetic_energy": "O 46%, Ca 38%"}, {"frequency_cm-1": 255, "symmetry": "A", "relative_intensity": 0, "raman_active": true, "kinetic_energy": "O 70%, Ti 16%"}, {"frequency_cm-1": 262, "symmetry": "A", "relative_intensity": 0, "raman_active": true, "kinetic_energy": "O 66%, Ca 16%"}, {"frequency_cm-1": 265, "symmetry": "A", "relative_intensity": 0, "raman_active": true, "kinetic_energy": "O 68%"}, {"frequency_cm-1": 275, "symmetry": "A", "relative_intensity": 0, "raman_active": true, "kinetic_energy": "O 81%"}, {"frequency_cm-1": 282, "symmetry": "A", "relative_intensity": 0, "raman_active": true, "kinetic_energy": "Ca 58%, O 35%"}, {"frequency_cm-1": 285, "symmetry": "A", "relative_intensity": 4, "raman_active": true, "kinetic_energy": "O 74%"}, {"frequency_cm-1": 293, "symmetry": "A", "relative_intensity": 77, "raman_active": true, "kinetic_energy": "Ti 42%, O 37%"}, {"frequency_cm-1": 297, "symmetry": "A", "relative_intensity": 40, "raman_active": true, "kinetic_energy": "O 69%, Ti 19%"}, {"frequency_cm-1": 298, "symmetry": "A", "relative_intensity": 16, "raman_active": true, "kinetic_energy": "O 67%, Ca 17%"}, {"frequency_cm-1": 298, "symmetry": "A", "relative_intensity": 40, "raman_active": true, "kinetic_energy": "O 49%, Ti 37%"}, {"frequency_cm-1": 304, "symmetry": "A", "relative_intensity": 7, "raman_active": true, "kinetic_energy": "O 72%"}, {"frequency_cm-1": 313, "symmetry": "A", "relative_intensity": 7, "raman_active": true, "kinetic_energy": "O 61%, Ti 20%"}, {"frequency_cm-1": 315, "symmetry": "A", "relative_intensity": 5, "raman_active": true, "kinetic_energy": "O 70%"}, {"frequency_cm-1": 319, "symmetry": "A", "relative_intensity": 11, "raman_active": true, "kinetic_energy": "O 69%"}, {"frequency_cm-1": 323, "symmetry": "A", "relative_intensity": 14, "raman_active": true, "kinetic_energy": "O 73%, Ti 17%"}, {"frequency_cm-1": 329, "symmetry": "A", "relative_intensity": 62, "raman_active": true, "kinetic_energy": "Ti 51%, O 42%"}, {"frequency_cm-1": 330, "symmetry": "A", "relative_intensity": 2, "raman_active": true, "kinetic_energy": "O 80%"}, {"frequency_cm-1": 336, "symmetry": "A", "relative_intensity": 0, "raman_active": true, "kinetic_energy": "O 63%, Ti 20%"}, {"frequency_cm-1": 345, "symmetry": "A", "relative_intensity": 9, "raman_active": true, "kinetic_energy": "O 82%"}, {"frequency_cm-1": 347, "symmetry": "A", "relative_intensity": 2, "raman_active": true, "kinetic_energy": "O 69%, Ti 17%"}, {"frequency_cm-1": 351, "symmetry": "A", "relative_intensity": 3, "raman_active": true, "kinetic_energy": "O 82%"}, {"frequency_cm-1": 366, "symmetry": "A", "relative_intensity": 0, "raman_active": true, "kinetic_energy": "O 82%"}, {"frequency_cm-1": 368, "symmetry": "A", "relative_intensity": 2, "raman_active": true, "kinetic_energy": "O 89%"}, {"frequency_cm-1": 374, "symmetry": "A", "relative_intensity": 1, "raman_active": true, "kinetic_energy": "O 87%"}, {"frequency_cm-1": 393, "symmetry": "A", "relative_intensity": 18, "raman_active": true, "kinetic_energy": "O 78%, Ti 20%"}, {"frequency_cm-1": 402, "symmetry": "A", "relative_intensity": 4, "raman_active": true, "kinetic_energy": "O 68%, Ti 28%"}, {"frequency_cm-1": 413, "symmetry": "A", "relative_intensity": 29, "raman_active": true, "kinetic_energy": "O 70%"}, {"frequency_cm-1": 418, "symmetry": "A", "relative_intensity": 0, "raman_active": true, "kinetic_energy": "O 88%"}, {"frequency_cm-1": 430, "symmetry": "A", "relative_intensity": 3, "raman_active": true, "kinetic_energy": "O 89%"}, {"frequency_cm-1": 435, "symmetry": "A", "relative_intensity": 0, "raman_active": true, "kinetic_energy": "O 79%, Ti 18%"}, {"frequency_cm-1": 442, "symmetry": "A", "relative_intensity": 9, "raman_active": true, "kinetic_energy": "O 93%"}, {"frequency_cm-1": 452, "symmetry": "A", "relative_intensity": 3, "raman_active": true, "kinetic_energy": "O 89%"}, {"frequency_cm-1": 459, "symmetry": "A", "relative_intensity": 82, "raman_active": true, "kinetic_energy": "O 85%"}, {"frequency_cm-1": 469, "symmetry": "A", "relative_intensity": 16, "raman_active": true, "kinetic_energy": "O 83%"}, {"frequency_cm-1": 476, "symmetry": "A", "relative_intensity": 46, "raman_active": true, "kinetic_energy": "O 88%"}, {"frequency_cm-1": 488, "symmetry": "A", "relative_intensity": 0, "raman_active": true, "kinetic_energy": "O 66%, Si 29%"}, {"frequency_cm-1": 494, "symmetry": "A", "relative_intensity": 4, "raman_active": true, "kinetic_energy": "O 87%"}, {"frequency_cm-1": 510, "symmetry": "A", "relative_intensity": 3, "raman_active": true, "kinetic_energy": "O 88%"}, {"frequency_cm-1": 523, "symmetry": "A", "relative_intensity": 0, "raman_active": true, "kinetic_energy": "O 75%, Si 21%"}, {"frequency_cm-1": 543, "symmetry": "A", "relative_intensity": 0, "raman_active": true, "kinetic_energy": "O 66%, Si 22%"}, {"frequency_cm-1": 546, "symmetry": "A", "relative_intensity": 2, "raman_active": true, "kinetic_energy": "O 71%, Si 22%"}, {"frequency_cm-1": 550, "symmetry": "A", "relative_intensity": 1, "raman_active": true, "kinetic_energy": "O 75%, Si 19%"}, {"frequency_cm-1": 555, "symmetry": "A", "relative_intensity": 2, "raman_active": true, "kinetic_energy": "O 72%, Si 22%"}, {"frequency_cm-1": 560, "symmetry": "A", "relative_intensity": 0, "raman_active": true, "kinetic_energy": "O 72%, Si 19%"}, {"frequency_cm-1": 562, "symmetry": "A", "relative_intensity": 0, "raman_active": true, "kinetic_energy": "O 72%, Si 20%"}, {"frequency_cm-1": 565, "symmetry": "A", "relative_intensity": 0, "raman_active": true, "kinetic_energy": "O 76%, Si 20%"}, {"frequency_cm-1": 583, "symmetry": "A", "relative_intensity": 10, "raman_active": true, "kinetic_energy": "Ti 56%, O 40%"}, {"frequency_cm-1": 601, "symmetry": "A", "relative_intensity": 3, "raman_active": true, "kinetic_energy": "Ti 61%, O 37%"}, {"frequency_cm-1": 708, "symmetry": "A", "relative_intensity": 18, "raman_active": true, "kinetic_energy": "O 88%"}, {"frequency_cm-1": 726, "symmetry": "A", "relative_intensity": 3, "raman_active": true, "kinetic_energy": "O 87%"}, {"frequency_cm-1": 760, "symmetry": "A", "relative_intensity": 36, "raman_active": true, "kinetic_energy": "O 83%"}, {"frequency_cm-1": 774, "symmetry": "A", "relative_intensity": 28, "raman_active": true, "kinetic_energy": "O 81%"}, {"frequency_cm-1": 785, "symmetry": "A", "relative_intensity": 7, "raman_active": true, "kinetic_energy": "O 82%"}, {"frequency_cm-1": 832, "symmetry": "A", "relative_intensity": 2, "raman_active": true, "kinetic_energy": "O 97%"}, {"frequency_cm-1": 847, "symmetry": "A", "relative_intensity": 61, "raman_active": true, "kinetic_energy": "O 58%, Si 41%", "motion": "stretches Si–O"}, {"frequency_cm-1": 863, "symmetry": "A", "relative_intensity": 42, "raman_active": true, "kinetic_energy": "O 74%, Si 25%", "motion": "stretches Si–O"}, {"frequency_cm-1": 866, "symmetry": "A", "relative_intensity": 10, "raman_active": true, "kinetic_energy": "O 60%, Si 40%", "motion": "stretches Si–O"}, {"frequency_cm-1": 870, "symmetry": "A", "relative_intensity": 2, "raman_active": true, "kinetic_energy": "O 86%", "motion": "stretches Si–O"}, {"frequency_cm-1": 871, "symmetry": "A", "relative_intensity": 27, "raman_active": true, "kinetic_energy": "O 62%, Si 37%", "motion": "stretches Si–O"}, {"frequency_cm-1": 883, "symmetry": "A", "relative_intensity": 2, "raman_active": true, "kinetic_energy": "O 91%", "motion": "stretches Si–O"}, {"frequency_cm-1": 886, "symmetry": "A", "relative_intensity": 28, "raman_active": true, "kinetic_energy": "O 62%, Si 38%", "motion": "stretches Si–O"}, {"frequency_cm-1": 897, "symmetry": "A", "relative_intensity": 32, "raman_active": true, "kinetic_energy": "O 76%, Si 22%", "motion": "stretches Si–O"}, {"frequency_cm-1": 919, "symmetry": "A", "relative_intensity": 0, "raman_active": true, "kinetic_energy": "O 77%, Si 22%", "motion": "stretches Si–O"}, {"frequency_cm-1": 949, "symmetry": "A", "relative_intensity": 4, "raman_active": true, "kinetic_energy": "O 77%, Si 23%", "motion": "stretches Si–O"}, {"frequency_cm-1": 972, "symmetry": "A", "relative_intensity": 2, "raman_active": true, "kinetic_energy": "O 72%, Si 27%", "motion": "stretches Si–O"}, {"frequency_cm-1": 992, "symmetry": "A", "relative_intensity": 5, "raman_active": true, "kinetic_energy": "O 63%, Si 36%", "motion": "stretches Si–O"}]}, "ground_state": {"method": "r²SCAN", "program": "dft", "energy_above_hull_meV_per_atom": 1, "magnetic_order": "none"}, "notes_on_the_results": {"notes": ["The second strongest line, at 459 cm⁻¹, is 82% as strong as the strongest, so a small error could make them change places.", "The Born charges, as means over directions and each element's atoms, are 2.47 for Ca, 6.09 for Ti, 3.60 for Ge, 3.67 for Si and −2.44 for O. A line's dipole needn't follow from the mean Born charges, since their principal values run from 4.41 to 8.48 for Ti and from −6.65 to −1.09 for O."]}, "run_times": {"this_property": ["r²SCAN DFPT Γ-point phonons, permittivity and Born charges with their ground state (32 atoms, 24 k-points, further k-points of its own for the field's response): 4.0 min on 16 vCPUs (Intel Xeon).", "r²SCAN DFPT Γ-point phonons with their ground state (32 atoms, 120 k-points): 23 min on 16 vCPUs (Intel Xeon).", "Together these used 7.1 vCPU-hours."]}}